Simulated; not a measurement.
{"formula": "ZnMnFe4O8", "space_group": "F-43m", "property": "lattice thermal conductivity", "of": {"temperature_K": 600}, "method": {"name": "the phonons' Boltzmann equation with three-phonon, four-phonon and isotope scattering but none by spins, and wave-like tunnelling between branches, on forces from r²SCAN+U", "program": "The DFT code, phono3py 4.13 and FourPhonon 1.3, with our own scripts for the force constants", "known_error": "In our test of r²SCAN near 300 K on 7 crystals with such strongly damped phonons, it was typically a factor of 1.4 from the measured value, and mostly too low. None of those was a metal or a magnet, or held hydrogen."}, "notes": ["The crystal is taken as perfectly ordered, and any mixing of its elements on one kind of site, as in a solid solution, would usually lower the conductivity, and greatly if their masses differ widely.", "The conductivity is a mean over directions, for the perfect lattice as it is at 0 K, whether or not that survives to this temperature.", "The force constants were fitted to the forces in 56 randomly displaced supercells, with Born charges found by perturbation theory with PBEsol+U, on the crystal as relaxed in that, with a U of 3.5 eV on Fe and 3.9 eV on Mn.", "The forces are those of the ferrimagnetic state that was calculated, at 0 K. Heat that the spins carry is left out, and so is their scattering of phonons. That scattering would lower the lattice's part, above all where the spins are disordered. In our test at 300 K, MnF₂, MnO and MnTe, and NiO and Fe₂O₃ with a U, came out at 0.7 to 1.4 times their measured conductivities, but Cr₂O₃ at 3.4 times.", "The strongest bonds set the cubic forces' share, which says little of a loosely held atom.", "The carriers' medians are weighted by the heat that each mode carries, and that of the free path needn't be the product of the other two. These medians follow whichever modes still carry the heat, so more scattering can raise them.", "Branches are counted from the lowest at each wavevector.", "The phonons' mesh has 729 wavevectors, and a listed mode's share of the heat is that of all its equivalent wavevectors together. The modes nearest Γ also stand for the longer waves that the mesh misses, so their shares, and those of the lowest frequencies, depend on the mesh.", "Tunnelling between branches is in the conductivity, and is left out of the shares of the heat and of the medians.", "An element's sites are numbered in the order in which the structure lists them.", "The heat capacity and the diffusivity too are the vibrations' alone.", "Wavevectors q are in the reciprocal axes of the conventional cell.", "The remaining notes are on the crystal's structure and ground state.", "In our tests on oxides, the gap in r²SCAN with a U missed measured ones by 0.5 eV on average, and was about as often too wide as too narrow.", "r²SCAN+U can choose the wrong magnetic order, or give one to a crystal that really has none."], "caution": "Some of these results are doubtful; see the notes after them.", "structure": {"cell": {"a": 8.492}, "sites": [["Zn", "4a", 0, 0, 0], ["Mn", "4c", 0.25, 0.25, 0.25], ["Fe", "16e", 0.6247, 0.6247, 0.6247], ["O", "16e", 0.3862, 0.3862, 0.3862], ["O", "16e", 0.8652, 0.8652, 0.8652]], "relaxed_in": "r²SCAN+U (U = 1.7 eV on Mn and 2.5 eV on Fe)", "starting_structure": "a calculated one from the Materials Project"}, "values": {"conductivity_W_per_m_K": 8.1, "isotopically_pure_conductivity_W_per_m_K": 8.1, "conductivity_in_100_nm_grains_W_per_m_K": 4.9, "frequency_below_which_heat_is_carried_in_100_nm_grains_cm-1": {"50%": 87, "90%": 235}, "percent_of_heat_by_the_lowest_three_branches_in_100_nm_grains": 79, "lattice_thermal_diffusivity_mm2_per_s": 2.3, "isochoric_heat_capacity_MJ_per_m3_K": 3.54, "heat_carriers": {"median_free_path_nm": 60, "median_speed_km_per_s": 3.5, "median_lifetime_ps": 14, "percent_of_heat_capacity_that_carries_half_the_heat": 0.44}, "frequency_below_which_heat_is_carried_cm-1": {"50%": 59, "90%": 155}, "percent_of_heat_by_frequency_cm-1": {"0 to 50": 18, "50 to 75": 41, "75 to 100": 17, "100 to 125": 11, "125 to 150": 3, "150 to 175": 1, "175 to 200": 1, "200 to 225": 2, "225 to 250": 2, "over 250": 5}, "percent_of_heat_by_branch": {"1": 26, "2": 34, "3": 28, "4": 1, "5": 1, "6": 1, "7 to 42": 10}, "modes_that_carry_the_most_heat": [{"branch": 3, "at": "q = (1/9, 1/9, 1/9)", "equivalent_wavevectors": 8, "frequency_cm-1": 57, "speed_km_per_s": 7.4, "lifetime_ps": 33, "percent_of_heat": 13.2}, {"branch": 2, "at": "q = (2/9, 2/9, 0)", "equivalent_wavevectors": 12, "frequency_cm-1": 51, "speed_km_per_s": 4.0, "lifetime_ps": 34, "percent_of_heat": 4.6}, {"branch": 3, "at": "q = (1/3, 1/9, 1/9)", "equivalent_wavevectors": 24, "frequency_cm-1": 102, "speed_km_per_s": 6.5, "lifetime_ps": 6.9, "percent_of_heat": 4.4}, {"branch": 3, "at": "q = (2/9, 0, 0)", "equivalent_wavevectors": 6, "frequency_cm-1": 60, "speed_km_per_s": 6.8, "lifetime_ps": 19, "percent_of_heat": 4.3}, {"branch": 2, "at": "q = (2/9, 0, 0)", "equivalent_wavevectors": 6, "frequency_cm-1": 36, "speed_km_per_s": 3.9, "lifetime_ps": 53, "percent_of_heat": 4.2}, {"branch": 1, "at": "q = (2/9, 0, 0)", "equivalent_wavevectors": 6, "frequency_cm-1": 36, "speed_km_per_s": 3.9, "lifetime_ps": 53, "percent_of_heat": 4.2}, {"branch": 1, "at": "q = (1/9, 1/9, 1/9)", "equivalent_wavevectors": 8, "frequency_cm-1": 26, "speed_km_per_s": 3.4, "lifetime_ps": 51, "percent_of_heat": 4.1}, {"branch": 2, "at": "q = (1/9, 1/9, 1/9)", "equivalent_wavevectors": 8, "frequency_cm-1": 26, "speed_km_per_s": 3.4, "lifetime_ps": 51, "percent_of_heat": 4.1}], "heat_capacity_weighted_anharmonic_linewidth_percent_of_frequency": 4.3, "cubic_forces_at_classical_thermal_displacements_percent_of_harmonic": 24, "four_phonon_percent_of_heat_carrying_phonons_scattering": 9, "tunnelling_percent_of_conductivity": 8}, "ground_state": {"method": "r²SCAN+U", "program": "dft", "energy_above_hull_meV_per_atom": 0, "magnetic_order": "ferrimagnetic"}, "notes_on_the_results": {"notes": ["The conductivity would be 9% higher without four-phonon scattering, and unchanged in the relaxation-time approximation.", "Our own correction for the longest sound waves, which phono3py's mesh samples poorly, gives 16% of the conductivity.", "The grains' walls are taken to scatter every phonon. The conductivity in grains includes 0.64 W/(m K) of tunnelling, which was calculated again with the walls' scattering added to the modes' widths.", "Tunnelling isn't calculated again for the mean values without four-phonon scattering and with one isotope of each element, but is held at 0.66 W/(m K).", "By the fitted force constants, the lowest optical mode at Γ is 128 cm⁻¹, with 91% of its kinetic energy on Fe; and the lowest mode of the waves that double the cell, at L, is 90 cm⁻¹, moving the atoms mostly across the wavevector, with 57% of its kinetic energy on Fe, 23% on O (12% on O1 and 11% on O2) and 10% on Mn. A mode can be low because its atoms are heavy, so these shares needn't show which atom is held most loosely.", "At 600 K its phonons are strongly damped. Heat then also shifts their frequencies, which is left out, and can change the value by a third or more.", "A separate calculation of its harmonic spectrum, by frozen waves, found no imaginary mode at its own wavevectors."]}, "run_times": {"this_property": ["Drawing of randomly displaced supercells: 1 s on 4 vCPUs (AMD EPYC).", "r²SCAN+U single point, 60 runs (spin-polarised): from 13 s (42 atoms, 12 k-points) to 51 s (70 atoms, 16 k-points) on 16 vCPUs, summing to 26 min.", "PBEsol+U single point, 2 runs (14 atoms, spin-polarised): 7 s (4×4×4 k-mesh) and 13 s (6×6×6 k-mesh) on 4 vCPUs.", "PBEsol+U relaxation (14 atoms, 4×4×4 k-mesh, spin-polarised, 5 steps): 19 s on 4 vCPUs (AMD EPYC 7R43).", "PBEsol+U single point with band energies, 2 runs (14 atoms, 6×6×6 k-mesh, spin-polarised): 19 s (bands at 8 k-points) and 30 s (bands at 33 k-points) on 4 vCPUs (Intel Xeon).", "PBEsol+U DFPT permittivity and Born charges with their ground state (14 atoms, 5×5×5 k-mesh, further k-points of its own for the field's response, spin-polarised): 16 s on 16 vCPUs (AMD EPYC).", "phono3py and FourPhonon, phonon Boltzmann transport with three-phonon scattering and randomly sampled four-phonon processes, after a fit of force constants to given forces (14 atoms, 729 three-phonon q-points): 2.3 min on 16 vCPUs (AMD EPYC).", "Together these used 7.6 vCPU-hours."]}}